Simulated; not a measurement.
{"formula": "Cu3ZnNi4O12", "space_group": "Im-3", "property": "relaxed structure and formation energy", "method": {"name": "r²SCAN+U (U = 3 eV on Cu and 2.4 eV on Ni)", "program": "dft", "known_error": "On oxides, oxysalts and halides of mono- and divalent Cu in our tests, each left out of the fit of its elements' energies, it missed measured formation enthalpies by 0.02 eV per atom on average. Its competing phases and elements may have used any of our builds. Put on one zero, their energies agreed within 0.13 meV per atom in nine of ten, but about one magnetic run in fifty ended in another state."}, "notes": ["A learned potential took the relaxation's first steps, and DFT finished it. No distortion of lower symmetry was looked for, except any that an order of spins or orbitals brings, so the crystal may be unstable against one.", "The hull is built from a list of measured and predicted phases of these elements, in the same method. Most of those were relaxed by a learned potential and then loosely by DFT, which in a few left the potential's cell as it was.", "The energies of the metals with a U, and of O₂, F₂ and Cl₂, each have a shift that is fitted to measured formation enthalpies.", "The states at the Fermi level are averaged over about 0.1 eV.", "The formation energy is relative to Cu's fitted energy, hcp Zn, Ni's fitted energy and O₂'s fitted energy.", "Our list of phases has no other structure of this formula, so none was compared.", "The relaxed crystal is itself among the listed phases, one from the Materials Project.", "r²SCAN+U can choose the wrong magnetic order, or give one to a crystal that really has none."], "caution": "Some of these results are doubtful; see the notes after them.", "values": {"formation_energy_eV_per_atom": -0.766, "energy_above_hull_meV_per_atom": 156, "band_gap_eV": 0.0, "states_at_fermi_level_per_eV_per_atom": 0.18, "unenhanced_sommerfeld_coefficient_mJ_per_K2_per_mol_of_atoms": 0.43, "density_g_per_cm3": 6.3, "volume_Å3_per_atom": 9.0, "magnetic_order": "ferromagnetic", "kind_of_order_is_decided_in_this_method": true, "net_moment_μB_per_formula_unit": 3.0, "dimensions_of_bonding": 3, "is_polar": false, "nearest_neighbours_Å": {"Cu–O": 1.85, "Ni–O": 1.9, "Zn–O": 2.5}, "neighbours": {"Cu": "4 O at 1.85 Å [CuO₄ square, angles 83 to 97°]", "Zn": "12 O at 2.50 Å [ZnO₁₂ icosahedron]", "Ni": "6 O at 1.90 Å [NiO₆ octahedron]", "O": "1 Cu at 1.85 Å, 2 Ni at 1.90 Å and 1 Zn at 2.50 Å"}, "shortest_distances_of_other_pairs_Å": {"Cu–Ni": 3.08, "Zn–Ni": 3.08, "Cu–Cu": 3.56, "Cu–Zn": 3.56, "Ni–Ni": 3.56}, "lowest_mixture_of_other_formulas": [{"formula": "ZnNi2O4", "space_group": "I4_1/a", "share_of_atoms": 0.35, "formation_energy_eV_per_atom": -1.222, "structure_is_from": "the Materials Project"}, {"formula": "CuO", "space_group": "C2/c", "share_of_atoms": 0.3, "formation_energy_eV_per_atom": -0.813, "structure_is_from": "the Materials Project"}, {"formula": "Ni7O8", "space_group": "Fm-3m", "share_of_atoms": 0.214, "formation_energy_eV_per_atom": -1.166, "structure_is_from": "our own calculations"}, {"formula": "O2", "share_of_atoms": 0.136}], "energy_above_that_mixture_meV_per_atom": 156}, "structure": {"cell": {"a": 7.114}, "sites": [["Cu", "6b", 0, 0.5, 0.5], ["Zn", "2a", 0, 0, 0], ["Ni", "8c", 0.25, 0.25, 0.25], ["O", "24g", 0, 0.1726, 0.3061]], "relaxed_in": "r²SCAN+U (U = 3 eV on Cu and 2.4 eV on Ni)", "before_relaxation": {"source": "a calculated one from the Alexandria database", "space_group": "Im-3", "cell": {"a": 7.244}, "sites": [["Cu", "6b", 0, 0.5, 0.5], ["Zn", "2a", 0, 0, 0], ["Ni", "8c", 0.25, 0.25, 0.25], ["O", "24g", 0, 0.1693, 0.3079]]}}, "notes_on_the_results": {"notes": ["Through its 4 O, Cu shares edges with 2 Zn, and corners with 8 Ni. Through its 12 O, Zn shares faces with 8 Ni, and edges with 6 Cu. Through its 6 O, Ni shares faces with 2 Zn, and corners with 6 Cu and 6 Ni (Ni–O–Ni 138°).", "Occupations of the d shells' natural orbitals, out of 1 for each spin, with U = 3 eV on Cu and 2.4 eV on Ni: Cu, majority 0.99 × 2, 0.98 × 2, 0.70 and minority 0.99 × 3, 0.98, 0.59; Ni, majority 1.00, 0.99 × 2, 0.79 × 2 and minority 1.00, 0.99 × 2, 0.29 × 2.", "The electrons with a U may settle in several states, and this is the lowest that a search found in this cell.", "The crystal comes out as a metal with its U, which suits insulators: a U favours moments, and an order of charges or orbitals that would open a gap can be missed."]}, "run_times": {"relaxation_and_ground_state": ["The learned potential PET-OMat, first guess at the structure, which DFT may not use (20 atoms): 11 s on 4 vCPUs (AMD EPYC).", "r²SCAN+U single point, 22 runs (20 atoms): from 11 s to 47 s (both of those: 4×4×4 k-mesh, spin-polarised) on 4 vCPUs (Intel Xeon), summing to 9.1 min.", "r²SCAN+U single point, 9 runs (spin-polarised): from 10 s (20 atoms, 6×6×6 k-mesh, light settings) to 1.9 min (80 atoms, 64 k-points, light settings) on 16 vCPUs, summing to 7.5 min.", "r²SCAN+U search for the lowest filling of the orbitals, 3 runs (20 atoms, 3×3×3 k-mesh, spin-polarised, light settings): 22 to 27 s each on 4 vCPUs (Intel Xeon), summing to 75 s.", "r²SCAN+U relaxation, 5 runs (spin-polarised): from 11 s (20 atoms, 6×6×6 k-mesh, 6 steps) to 7.2 min (80 atoms, 128 k-points, 4 steps) on 16 vCPUs, summing to 16 min.", "r²SCAN+U single point (20 atoms, 6×6×6 k-mesh, spin-polarised, light settings): 2.2 min on 16 vCPUs (AMD EPYC).", "r²SCAN+U single point with band energies, 2 runs (20 atoms, 8×8×8 k-mesh, spin-polarised): 9 s (bands at 2 k-points) and 21 s (bands at 90 k-points) on 16 vCPUs.", "Together these used 7.8 vCPU-hours."]}}